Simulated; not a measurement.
{"formula": "CaAu2Ge", "space_group": "Pnma", "property": "Bader charges", "method": {"name": "r²SCAN, with Bader's analysis of the density", "program": "our DFT code", "known_error": "In our tests on over 100 crystals, our DFT code's and VASP's mean charges of an element differed by 0.01 e in the median, and by about 0.3 e at most, in perchlorates, where our DFT code's match a calculation with all the electrons."}, "notes": ["Sites are numbered by element in the order of the structure's list, and are given only where an element's atoms differ by 0.05 e or more.", "A Bader charge is not an oxidation state: in a salt it's usually smaller, and in an alloy it also counts how the atoms share the space.", "Our own script averages the atoms' charges, and gives any maximum of the density on a bond between two like atoms of a non-metal or metalloid to those atoms.", "Electrons between the atoms, as in an electride, count as an atom's unless the density has a maximum there.", "The values leave out spin–orbit coupling."], "structure": {"cell": {"a": 6.921, "b": 4.505, "c": 10.356}, "sites": [["Ca", "4c", 0.2357, 0.25, 0.1627], ["Au", "4c", 0.2982, 0.25, 0.4572], ["Au", "4c", 0.4634, 0.25, 0.8839], ["Ge", "4c", 0.0838, 0.25, 0.8543]], "relaxed_in": "r²SCAN", "starting_structure": "a calculated one from the Alexandria database"}, "values": {"mean_charges_e": {"Ca": 1.44, "Au": -0.73, "Ge": 0.03}, "charges_of_unlike_sites_e": {"Au1": -0.78, "Au2": -0.69}, "mean_basin_volumes_Å3": {"Ca": 13.2, "Au": 24.4, "Ge": 18.7}}, "ground_state": {"method": "r²SCAN", "program": "our DFT code", "energy_above_hull_meV_per_atom": 37, "magnetic_order": "none"}, "run_times": {"this_property": ["Our DFT code, r²SCAN single point with Bader charges (16 atoms, 288 k-points): 26 s on 16 vCPUs (AMD EPYC)."]}}